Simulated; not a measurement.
{"formula": "YRuGe2", "space_group": "Immm", "property": "electric field gradients and quadrupole couplings", "method": {"name": "r²SCAN", "program": "dft", "known_error": "In our tests on 74 crystals, 83 quadrupole couplings of various elements lay typically 10% from the measured ones, and within 25% four times in five, though small ones can be far off."}, "notes": ["The gradients are for atoms at rest. Vzz is the tensor's principal value of largest size. A coupling is the size of eQVzz/h, for the isotope's tabulated quadrupole moment Q (Stone, IAEA, INDC(NDS)-0833, 2021). A site's number counts its element's sites in the structure's order."], "caution": "Some of these results are doubtful; see the notes after them.", "values": {"sites": {"Y1": {"Vzz_1e21_V_per_m2": 7.38, "asymmetry": 0.83}, "Y2": {"Vzz_1e21_V_per_m2": -2.84, "asymmetry": 0.84}, "Ru": {"Vzz_1e21_V_per_m2": -8.33, "asymmetry": 0.1, "isotope": "101Ru", "quadrupole_coupling_size_MHz": 92.7, "highest_NQR_line_MHz": 27.7}, "Ge1": {"Vzz_1e21_V_per_m2": -17.4, "asymmetry": 0.49, "Vzz_axis": "along b", "isotope": "73Ge", "quadrupole_coupling_size_MHz": 82.5, "highest_NQR_line_MHz": 13.5}, "Ge2": {"Vzz_1e21_V_per_m2": -8.48, "asymmetry": 0.08, "Vzz_axis": "along b", "isotope": "73Ge", "quadrupole_coupling_size_MHz": 40.2, "highest_NQR_line_MHz": 6.7}, "Ge3": {"Vzz_1e21_V_per_m2": 14.2, "asymmetry": 0.28, "Vzz_axis": "at 89° to its shortest bond (to Ru)", "isotope": "73Ge", "quadrupole_coupling_size_MHz": 67.2, "highest_NQR_line_MHz": 11.1}}}, "structure": {"cell": {"a": 4.214, "b": 9.005, "c": 15.943}, "sites": [["Y", "4g", 0, 0.2434, 0], ["Y", "4i", 0, 0, 0.2088], ["Ru", "8l", 0, 0.249, 0.3567], ["Ge", "4i", 0, 0, 0.4194], ["Ge", "4j", 0.5, 0, 0.0781], ["Ge", "8l", 0, 0.3416, 0.2003]], "relaxed_in": "r²SCAN", "starting_structure": "a calculated one from the Alexandria database"}, "ground_state": {"method": "r²SCAN", "program": "dft", "energy_above_hull_meV_per_atom": 58, "magnetic_order": "none"}, "notes_on_the_results": {"notes": ["By Löwdin's projections, Ge1's p orbital along the axis of Vzz holds 1.06 electrons, and the two across it 0.85 each on average; Ge2's p orbital along the axis of Vzz holds 1.08 electrons, and the two across it 0.99 each on average; Ge3's p orbital along the axis of Vzz holds 0.78 electrons, and the two across it 0.99 each on average. These counts move charge from anions to cations, so they compare only between sites with like neighbours, and to about 0.03 electron. In our tests such counts followed large changes of a gradient, but not always those of about 10%.", "At Y1, Y2 and Ru, a coarser mesh of k-points may change the gradient by up to a quarter, or by 0.04 × 10²¹ V/m² where it is small.", "Where the asymmetry is near 1, Vzz's sign and axis say little."]}, "run_times": {"this_property": ["r²SCAN single point with electric field gradients, 2 runs (16 atoms): 21 s (288 k-points) and 41 s (640 k-points) on 16 vCPUs (Intel Xeon).", "r²SCAN single point (16 atoms, 288 k-points): 23 s on 16 vCPUs (Intel Xeon).", "Together these used 23 vCPU-minutes."]}}